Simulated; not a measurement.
{"formula": "YNiSn", "space_group": "Pnma", "property": "orbital make-up of the electronic states", "method": {"name": "r²SCAN, with Löwdin's projections of the states", "program": "our DFT code", "known_error": "In our tests on 61 crystals, our DFT code and VASP agreed within 0.05 eV on a centre and 1 point on a share nine times in ten, but another choice of orbitals often changes a share by 10 to 60% of itself, and typically moves a centre by 0.1 eV, or by 0.3 for an early metal's d and 0.7 for a metal's p."}, "notes": ["Our DFT code projects the states on free atoms' orbitals, made orthogonal by Löwdin's method, and our own script averages over energy, so counts and shares are approximate.", "A shell's centre is the mean energy of the middle 80% of its filled states, over all its element's atoms, and its marks are the means around their 10% and 90% points. Its count includes its share of the bonds, so a formally empty shell has one too.", "Energies are from the Fermi level, and states are counted down to −12 eV, or −17 for Y 4d, Sn 5s and Sn 5p. A shell may have gaps between its marks, so its centre is a mean and needn't be a level. Weight in a distant band can pull a mark far out, and the centre too.", "Densities of states are of both spins, and are converged to about 5%, except beside narrow peaks and in dips. Those at the Fermi level are averaged over about 0.1 eV, so beside a steep edge they take in its tail.", "The rest of the states lies in shells that aren't named, such as most elements' outer s, or in no orbital, as between the atoms. Most metals' empty p shells aren't projected on, so their neighbours' counts and shares take in part of that weight.", "The d shell of Y is wide enough to take in part of the neighbours' states, so its weight in the filled states and at the Fermi level can be too high.", "These states are calculated without spin–orbit coupling, which would split Sn 5p."], "caution": "The crystal's structure or ground state is in some doubt; see the notes after the results.", "structure": {"cell": {"a": 7.145, "b": 4.448, "c": 7.646}, "sites": [["Y", "4c", 0.0132, 0.25, 0.2029], ["Ni", "4c", 0.302, 0.25, 0.915], ["Sn", "4c", 0.1904, 0.25, 0.5871]], "relaxed_in": "r²SCAN", "starting_structure": "a measured one from the Crystallography Open Database"}, "values": {"filled_shells": {"Y 4d": {"electrons_per_atom": 2.1, "centre_eV": -2.29, "lower_mark_eV": -6.5, "upper_mark_eV": -0.4}, "Ni 3d": {"electrons_per_atom": 8.9, "centre_eV": -1.67, "lower_mark_eV": -2.7, "upper_mark_eV": -0.9}, "Sn 5s": {"electrons_per_atom": 1.3, "centre_eV": -7.86, "lower_mark_eV": -9.0, "upper_mark_eV": -4.8}, "Sn 5p": {"electrons_per_atom": 3.2, "centre_eV": -2.68, "lower_mark_eV": -4.6, "upper_mark_eV": -0.6}}, "states_at_the_fermi_level_per_eV_per_atom": 0.52, "mean_states_per_eV_per_atom_in_ranges_from_the_fermi_level": {"−1.5 to 0 eV": 1.15, "−0.3 to 0 eV": 0.61, "0 to 0.3 eV": 0.42, "0 to 1.5 eV": 0.5}, "shares_at_the_fermi_level_percent": {"Y 4d": 35, "Ni 3d": 33, "Sn 5p": 24, "Sn 5s": 1, "the rest": 7}, "states_at_the_fermi_level_per_eV_per_atom_of_its_element": {"Y 4d": 0.55, "Ni 3d": 0.51, "Sn 5s": 0.02, "Sn 5p": 0.38}}, "ground_state": {"method": "r²SCAN", "program": "our DFT code", "energy_above_hull_meV_per_atom": 0, "magnetic_order": "none"}, "notes_on_the_results": {"notes": ["Within 1.5 eV of the Fermi level the density of states, per eV and atom and averaged over about 0.1 eV, is highest (3.43) at the lower end of that range. Within 1.5 eV of the Fermi level it is lowest (0.32) at +0.45 eV.", "The remaining notes are on the crystal's structure and ground state.", "Learned potentials relaxed some other structures of this formula and put them higher, and DFT didn't calculate them, so one may still be lower."]}, "run_times": {"this_property": ["Our DFT code, r²SCAN single point with density of states (12 atoms, 200 k-points, 1,215-point k-mesh for the density of states): 34 s on 16 vCPUs (AMD EPYC)."]}}